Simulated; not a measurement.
{"formula": "RbCa2NpO6", "space_group": "R3", "property": "effective masses", "method": {"name": "r²SCAN without spin–orbit coupling or phonons, as the bare bands' conductivity masses, averaged over each edge's carriers at 300 K", "program": "The DFT code and BoltzTraP2 26.3.1"}, "notes": ["A carrier's mass is the harmonic mean over directions.", "The distance to the next band is the least at one k-point, among the states within 0.1 eV of the edge.", "A density-of-states mass gives the effective density of states at 300 K, and can lie under the conductivity mass where a band isn't parabolic.", "Values are capped at 50 mₑ. A heavier mass is only rough, and the interpolation's noise can make it far too light.", "In reality an actinide's 5f bands are much changed by spin–orbit coupling and by correlation, which are left out, so the figures for any edge that is made of them are only a rough guide.", "Coordinates of k are in the reciprocal axes of the conventional cell.", "The remaining notes are on the crystal's structure and ground state.", "Where empty 5f levels set the gap, that in r²SCAN can be far narrower than a hybrid functional's, and we haven't tested it against measurement.", "With spin–orbit coupling a gap in r²SCAN is usually too narrow, so it needn't be nearer the real one than the gap without."], "caution": "Some of these results are doubtful; see the notes after them.", "structure": {"cell": {"a": 5.948, "c": 16.008}, "sites": [["Rb", "3a", 0, 0, 0], ["Ca", "3a", 0, 0, 0.2146], ["Ca", "3a", 0, 0, 0.7372], ["Np", "3a", 0, 0, 0.5344], ["O", "9b", 0.0051, 0.3001, 0.4705], ["O", "9b", 0.1139, 0.7332, 0.281]], "relaxed_in": "r²SCAN", "starting_structure": "a calculated one from the Alexandria database"}, "values": {"electron_mass_mₑ": "over 50", "electron_masses_by_direction_mₑ": {"in the ab plane": "over 50", "along c": "over 50"}, "electron_density_of_states_mass_mₑ": "over 50", "conduction_bottom_at": "Γ", "distance_to_the_next_conduction_band_eV": 0.87, "hole_mass_mₑ": 8.4, "hole_masses_by_direction_mₑ": {"in the ab plane": 9.1, "along c": 7.5}, "hole_density_of_states_mass_mₑ": 6.1, "effective_density_of_valence_states_at_300_K_per_cm3": 3.7e+20, "valence_top_at": "zone-boundary point k = (0, 0, 1.5)", "distance_to_the_next_valence_band_eV": 0.07}, "ground_state": {"method": "r²SCAN", "program": "dft", "energy_above_hull_meV_per_atom": 92, "magnetic_order": "none"}, "notes_on_the_results": {"notes": ["The conduction band comes within 0.02 eV of its bottom at the zone-boundary point k = (0, 0, 1.5) too.", "Electrons, whose edge lies at Γ: 1900 mₑ in the ab plane and 4500 along c, with a harmonic mean of 2300. Their band comes within 0.02 eV of that edge at the zone-boundary point k = (0, 0, 1.5), where the gap counts as direct. Their density-of-states mass, with all bands and valleys, is 52 mₑ. At the edge's own wavevector, the next band lies 0.91 eV higher. Among the states within 0.1 eV of the edge, that vertical distance falls to about 0.87 eV.", "With spin–orbit coupling the conduction bottom is at a point near k = (0.29, −0.21, 0.38), so the electrons' masses may differ from these.", "The gap of these bands, 1.61 eV, is well under HSE06's with spin–orbit coupling, 2.95, so their edges may be other states than the real ones, or have other shapes."], "on_the_method": {"known_error": "We have no test on bands as narrow as its electrons' and holes', whose masses depend strongly on the functional, and whose real carriers often hop as small polarons."}}, "run_times": {"this_property": ["r²SCAN single point with band energies (10 atoms, 4×4×4 k-mesh, bands at 60 k-points): 35 s on 4 vCPUs (Intel Xeon).", "r²SCAN single point with band energies, 3 runs (10 atoms, 4×4×4 k-mesh): from 14 s (bands at 164 k-points) to 32 s (bands at 320 k-points) on 16 vCPUs (Intel Xeon), summing to 70 s.", "BoltzTraP2, band interpolation and Boltzmann transport (10 atoms, 7 bands, 184 irreducible k-points): 5 s on 4 vCPUs (AMD EPYC).", "Together these used 21 vCPU-minutes."]}}